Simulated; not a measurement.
{"formula": "MgC2", "space_group": "P4_2/mnm", "property": "dielectric response", "method": {"name": "r²SCAN perturbation theory, at 0 K", "program": "dft", "known_error": "In our tests against measurements, in r²SCAN, electronic permittivities of main-group and closed-shell compounds were typically 4% too high (65 crystals)."}, "notes": ["The indices and the reflectance, at normal incidence, hold well below the gap and above the vibrations, and the polarisability is by Clausius and Mossotti's relation. A single permittivity is a mean over directions, and the single index and the reflectance follow from the mean electronic permittivity. The principal indices are listed lowest first, and the birefringence is their spread.", "Tensors have x along a and y in the plane of a and b, and a Born tensor is that of the atom at its site's listed position, with a row for each direction of the field.", "The listed frequencies are harmonic, at Γ and transverse, with each degenerate set given once, and a negative one is imaginary. Stability away from Γ wasn't calculated.", "The remaining notes are on the crystal's structure and ground state.", "The gap in r²SCAN is typically 20 to 30% too narrow, by our tests."], "structure": {"cell": {"a": 3.936, "c": 4.935}, "sites": [["Mg", "2a", 0, 0, 0], ["C", "4f", 0.3882, 0.3882, 0]], "relaxed_in": "r²SCAN", "starting_structure": "a calculated one from the Materials Project"}, "values": {"static_permittivity": null, "electronic_permittivity": 3.91, "ionic_permittivity": null, "refractive_index": 1.98, "principal_refractive_indices": [1.871, 2.028, 2.028], "birefringence": 0.157, "reflectance_below_the_gap": 0.108, "electronic_polarisability_Å3_per_formula_unit": 4.49, "static_permittivity_tensor": null, "electronic_permittivity_tensor": [[4.11, 0, 0], [0, 4.11, 0], [0, 0, 3.5]], "born_charges_e": [{"site": "Mg", "mean": 2.14, "tensor": [[2.02, -0.09, 0], [-0.09, 2.02, 0], [0, 0, 2.38]]}, {"site": "C", "mean": -1.07, "tensor": [[-1.01, 0.16, 0], [0.16, -1.01, 0], [0, 0, -1.19]]}], "infrared_active_frequencies_cm-1": [-110, 162, 214, 526], "permittivity_that_each_adds": null, "other_optical_frequencies_cm-1": [193, 345, 355, 382, 406, 1971, 1978], "highest_polar_longitudinal_frequency_cm-1": 573}, "ground_state": {"method": "r²SCAN", "program": "dft", "energy_above_hull_meV_per_atom": 310, "magnetic_order": "none"}, "notes_on_the_results": {"notes": ["The static permittivity is too unsure to count as a result. A vibration at Γ is imaginary, at 110i cm⁻¹, so in r²SCAN the crystal would distort, unless zero-point motion or heat holds it. The ions' response holds only at a minimum. Moving the atoms along the vibration at 110i cm⁻¹ would lower the space group to Amm2 or Pmn2_1, or further, depending on how its components are combined. From the electrons and the real vibrations alone, the static permittivity would be 5.64 in the plane of a and b and 16.7 along c, with a mean of 9.33.", "The lowest optical vibration's kinetic energy is 66% Mg and 34% C, and the highest one's 100% C.", "The structure's symmetry forbids piezoelectricity."]}, "run_times": {"this_property": ["r²SCAN DFPT Γ-point phonons, permittivity and Born charges with their ground state (6 atoms, 108 k-points, further k-points of its own for the field's response): 18 s on 4 vCPUs (AMD EPYC)."]}}